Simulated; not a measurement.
{"formula": "Sc2MgPd4Al", "space_group": "P4/mmm", "property": "surface energy and work function", "of": {"face": "(0 0 1)", "terminations": ["half a plane of Pd, with ScAl at 1.54 Å beneath it as cut", "half a plane of Pd, with ScMg at 1.65 Å beneath it as cut"]}, "method": {"name": "r²SCAN on a slab", "program": "dft", "known_error": "In our r²SCAN tests, work functions were 0.2 eV too low on average and up to 0.7 (37 faces of 16 crystals), and five elements' mean surface energies within 21% of measurement; compounds' are untested."}, "notes": ["The surface stress is rough: in our test on one face of a metal, it went from 0.8 to 1.9 N/m with the mesh and the thickness.", "The cut leaves half of one plane on each side, and a face that ends in a whole plane can have very different values.", "The cut breaks 19.5 Sc–Pd (2.74 to 2.80 Å), 14.6 Pd–Pd (3.09 to 3.20 Å), 9.7 Mg–Pd (2.80 Å), 9.7 Pd–Al (2.74 Å), 4.9 Sc–Al (3.19 Å) and 4.9 Sc–Mg (3.19 Å) bonds per nm², for the two new faces together.", "The slab's two sides differ, so its energy and stress are their means, and any pair of numbers is in the order of the terminations.", "The slab is bare and stoichiometric. A learned potential (PET-OMat) chose its cut and starting positions, from which r²SCAN relaxed it, with its middle held. A reconstruction may have been missed, and no other thickness was tried."], "values": {"mean_surface_energy_J_per_m2": 1.69, "work_function_eV": [4.26, 4.22], "mean_tensile_surface_stress_averaged_over_directions_N_per_m": 1.5, "outer_atoms_move_out_from_slab_middle_A": [{"Pd": -0.17}, {"Pd": -0.2}]}, "structure": {"cell": {"a": 4.531, "c": 6.386}, "sites": [["Sc", "1a", 0, 0, 0], ["Sc", "1d", 0.5, 0.5, 0.5], ["Mg", "1b", 0, 0, 0.5], ["Pd", "4i", 0, 0.5, 0.2416], ["Al", "1c", 0.5, 0.5, 0]], "relaxed_in": "r²SCAN", "starting_structure": "a calculated one from the Open Quantum Materials Database", "slab": {"atoms": 32, "thickness_A": 12.8, "surface_cell": {"a": 6.41, "b": 6.41, "gamma": 90.0}}}, "ground_state": {"method": "r²SCAN", "program": "dft", "energy_above_hull_meV_per_atom": 3, "magnetic_order": "none"}, "notes_on_the_results": {"notes": ["Another cut of this face gives 1.66 J/m², as the mean of its two sides.", "Another cut of this face gives 1.7 J/m²."]}, "run_times": {"this_property": ["The learned potential PET-OMat, first guess at the structure, which DFT may not use (8 atoms): 15 s on 4 vCPUs (AMD EPYC).", "The learned potential PET-OMat, screening and relaxations of candidate slabs, 4 runs (at most 112 atoms): from 24 s (1 face) to 2.6 min (13 faces) on 16 vCPUs (AMD EPYC), summing to 4.1 min.", "r²SCAN relaxation in a fixed cell, 7 runs (cell with vacuum): from 16 s (16 atoms, 64 k-points, 4 steps) to 2.6 min (48 atoms, 20 k-points, 5 steps) on 16 vCPUs, summing to 7.7 min.", "r²SCAN single point, 9 runs: from 8 s (16 atoms, 891 k-points) to 84 s (48 atoms, 42 k-points, cell with vacuum) on 16 vCPUs, summing to 6.5 min.", "r²SCAN single point, 4 runs: from 37 s (8 atoms, 1,584 k-points) to 86 s (8 atoms, 1,512 k-points) on 4 vCPUs (Intel Xeon), summing to 4.4 min.", "Together these used 5.2 vCPU-hours.", "These runs were for 7 cuts of its faces together."]}}